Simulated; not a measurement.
{"formula": "La5Pt2", "space_group": "C2/c", "property": "relaxed structure and formation energy", "method": {"name": "r²SCAN", "program": "our DFT code", "known_error": "On alloys and other crystals with few anions or none in our tests, it missed measured formation enthalpies by 0.05 eV per atom and volumes by 1.5% on average. Its competing phases and elements may have used any of our builds. Put on one zero, their energies agreed within 0.13 meV per atom in nine of ten, but about one magnetic run in fifty ended in another state."}, "notes": ["A learned potential took the relaxation's first steps, and DFT finished it. No distortion of lower symmetry was looked for, except any that an order of spins or orbitals brings, so the crystal may be unstable against one.", "The values with spin–orbit coupling rest on a further run, with no atom moved and the spins started along c. All the others leave it out. In our tests on six compounds, our DFT code and VASP differed by 0.01 eV per atom on average in the coupling's effect on the formation energy.", "The hull is built from a list of measured and predicted phases of these elements, in the same method. Most of those were relaxed by a learned potential and then loosely by DFT, which in a few left the potential's cell as it was.", "In our tests the cohesive energies of 22 transition metals missed by 0.4 eV per atom on average, and a compound carries its elements' errors in proportion.", "The states at the Fermi level are averaged over about 0.1 eV.", "A label such as La1 counts that element's sites, in the structure's order.", "The formation energy is relative to double hcp La and fcc Pt.", "Our list of phases has no other structure of this formula, so none was compared."], "caution": "Some of these results are doubtful; see the notes after them.", "values": {"formation_energy_eV_per_atom": -0.788, "energy_above_hull_meV_per_atom": 16, "cohesive_energy_eV_per_atom": 5.22, "band_gap_eV": 0.0, "states_at_fermi_level_per_eV_per_atom": 1.09, "unenhanced_sommerfeld_coefficient_mJ_per_K2_per_mol_of_atoms": 2.56, "density_g_per_cm3": 8.13, "volume_Å3_per_atom": 31.63, "magnetic_order": "ferromagnetic", "kind_of_order_is_decided_in_this_method": false, "net_moment_μB_per_formula_unit": 0.49, "formation_energy_with_spin_orbit_eV_per_atom": -0.777, "band_gap_with_spin_orbit_eV": 0.0, "states_at_fermi_level_with_spin_orbit_per_eV_per_atom": 1.07, "dimensions_of_bonding": 3, "is_polar": false, "nearest_neighbours_Å": {"La–Pt": 2.92}, "neighbours": {"La1": "4 Pt (2 at 3.04 and 2 at 3.05 Å) and 8 La (2 at 3.77, 2 at 3.79 and 4 at 3.81 Å)", "La2": "2 Pt at 2.92 and 3.03 Å (139° apart) and 9 La at 3.77 to 4.00 Å [1 more Pt at 3.84 Å]", "La3": "3 Pt (1 at 2.97, 1 at 3.04 and 1 at 3.46 Å, the nearest two 99° apart) and 9 La at 3.71 to 4.00 Å", "Pt": "7 La (6 at 2.92 to 3.05 and 1 at 3.46 Å)"}, "lowest_mixture_of_other_formulas": [{"formula": "La7Pt3", "space_group": "P6_3mc", "share_of_atoms": 0.952, "formation_energy_eV_per_atom": -0.844, "structure_is_from": "the Materials Project"}, {"formula": "La", "share_of_atoms": 0.048}], "energy_above_that_mixture_meV_per_atom": 16}, "structure": {"cell": {"a": 17.659, "b": 6.857, "c": 7.366, "beta": 96.7}, "sites": [["La", "4e", 0, 0.0719, 0.25], ["La", "8f", 0.0934, 0.3966, 0.9239], ["La", "8f", 0.2172, 0.0665, 0.3234], ["Pt", "8f", 0.1099, 0.1952, 0.5807]], "relaxed_in": "r²SCAN", "before_relaxation": {"source": "a calculated one from the Open Quantum Materials Database", "space_group": "C2/c", "cell": {"a": 17.444, "b": 6.78, "c": 7.366, "beta": 96.78}, "sites": [["La", "4e", 0, 0.0765, 0.25], ["La", "8f", 0.0923, 0.3943, 0.9288], ["La", "8f", 0.219, 0.0718, 0.3161], ["Pt", "8f", 0.1111, 0.1936, 0.5803]]}}, "notes_on_the_results": {"notes": ["The magnetic order is undecided, since a rougher run with opposed spins, which are slight within the atomic spheres, ended near or below parallel spins and wasn't followed up. DFT often gives a metal weak moments that the real one lacks, so this one's may not be real."]}, "run_times": {"relaxation_and_ground_state": ["The learned potential PET-MAD, first guess at the structure, which DFT may not use (14 atoms): 17 s on 4 vCPUs (AMD EPYC).", "Our DFT code, r²SCAN single point (14 atoms, 30 k-points, spin-polarised): 81 s on 4 vCPUs (AMD EPYC).", "Our DFT code, r²SCAN single point, 12 runs (14 atoms): from 11 s (90 k-points, light settings) to 2.7 min (90 k-points, spin-polarised, light settings) on 16 vCPUs (AMD EPYC), summing to 13 min.", "Our DFT code, r²SCAN relaxation (14 atoms, 100 k-points, spin-polarised, 6 steps): 3.0 min on 16 vCPUs (AMD EPYC).", "Our DFT code, r²SCAN single point with band energies (14 atoms, 216 k-points, bands at 158 k-points, spin-polarised): 3.0 min on 16 vCPUs (AMD EPYC).", "Our DFT code, r²SCAN single point with density of states (14 atoms, 48 k-points, 384-point k-mesh for the density of states, spin-polarised): 78 s on 16 vCPUs (AMD EPYC).", "Our DFT code, r²SCAN+SOC single point with density of states (14 atoms, 48 k-points, 384-point k-mesh for the density of states): 6.5 min on 16 vCPUs (AMD EPYC).", "Together these used 7.3 vCPU-hours."]}}